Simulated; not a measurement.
{"formula": "Tl2MnI2Br4", "space_group": "C2/m", "property": "magnetic ground state among collinear orders", "method": {"name": "r²SCAN+U+rVV10 (U = 1.7 eV on Mn)", "program": "dft", "known_error": "On oxides and halides with a U in our tests, it told rightly whether a magnet has a net moment or is an antiferromagnet in 158 of 184, missed measured ordered moments by 0.3 μB on average, and gave an order to 10 of 11 that really have none. Its competing phases and elements may have used any of our builds. Put on one zero, their energies agreed within 0.13 meV per atom in nine of ten, but about one magnetic run in fifty ended in another state."}, "notes": ["The moments are spins alone, and a site's is that within a sphere whose radius is about 0.4 of its atom's shortest bond.", "The values with spin–orbit coupling rest on a further run, with no atom moved and the spins started along c. All the others leave it out.", "Moments that are too large can reverse the polarisation's sign, as they do in iron."], "caution": "Some of these results are doubtful; see the notes after them.", "structure": {"cell": {"a": 11.62, "b": 7.308, "c": 8.815, "beta": 129.81}, "sites": [["Tl", "4i", 0.2543, 0, 0.7299], ["Mn", "2a", 0, 0, 0], ["I", "4i", 0.3163, 0, 0.3642], ["Br", "8j", 0.0431, 0.2378, 0.8451]], "relaxed_in": "r²SCAN+U+rVV10 (U = 1.7 eV on Mn)", "starting_structure": "a calculated one from the Alexandria database"}, "values": {"magnetic_order": "ferromagnetic", "kind_of_order_is_decided_in_this_method": false, "net_moment_μB_per_formula_unit": 3.01, "magnetisation_T": 0.12, "site_moments_μB": {"Mn": 3.86, "I": -0.26, "Br": -0.08}, "spin_polarisation_at_fermi_level_percent": -32, "with_spin_orbit": {"sizes_of_spin_moments_μB": {"Mn": 3.87, "I": 0.24}, "net_spin_moment_μB_per_formula_unit": 3.1}, "without_it_on_the_same_k_points": {"sizes_of_spin_moments_μB": {"Mn": 3.86, "I": 0.26}, "net_spin_moment_μB_per_formula_unit": 3.02}, "list_of_orders": [{"order": "parallel spins", "energy_meV_per_magnetic_atom": 0}, {"order": "spins opposed in half of the Mn–Mn pairs at 6.86 Å and half at 7.70 Å", "energy_meV_per_magnetic_atom": 4.3}, {"order": "spins opposed in all of the Mn–Mn pairs at 6.86 Å and all at 7.70 Å", "energy_meV_per_magnetic_atom": 6.2}, {"order": "spins opposed in 3/4 of the Mn–Mn pairs at 6.86 Å and 1/4 at 7.70 Å", "energy_meV_per_magnetic_atom": 98}]}, "ground_state": {"method": "r²SCAN+U+rVV10", "program": "dft", "energy_above_hull_meV_per_atom": 128}, "notes_on_the_results": {"notes": ["By their coarse meshes of k-points, the list's energies can be several meV off.", "The polarisation is averaged over about 0.1 eV, and is negative since it favours the minority spin.", "One spin's valence bands overlap the other's conduction bands, or nearly do, so the crystal isn't a half-metal. For that and for its polarisation, the Fermi level is found with no smearing, since smearing would put it beyond both of those edges.", "The crystal's relaxation moved far from the starting structure.", "The crystal's relaxation began in space group I4/mmm with 9 atoms in the primitive cell, and didn't keep that symmetry.", "The magnetic order is undecided, since the lowest states are too close to rank with confidence. One of them has opposed spins and no net moment, and the values are for another.", "This is the lowest state found from six collinear starts. The list's distances and energies, per Mn, are from rougher runs with fewer k-points, on the structure relaxed from parallel spins. With the two compared states relaxed and with the full k-points, the best other state lies 3.9 meV per Mn higher. The gap depends on the order: in r²SCAN+U+rVV10 and on the same k-points, another state, with opposed spins and no net moment, has a gap of 0.26 eV. The list leaves out further states, from +145 up.", "By our own fit to the orders' energies, the couplings compete. So a non-collinear order, which this search leaves out, may be lower.", "The electrons with a U may settle in several states, and this is the lowest that a search found in this cell.", "r²SCAN+U+rVV10 can leave a compound of trivalent Mn without a gap, and in another magnetic order, where the real one is an insulating antiferromagnet.", "It isn't a half-metal: the minority spin has a gap of 2.55 eV, but the bands that touch have opposite spins.", "The crystal comes out as a metal with its U, which suits insulators: a U favours moments, and an order of charges or orbitals that would open a gap can be missed.", "Spin–orbit coupling takes the ground state's density of states at the Fermi level from 0.03 to 0.05 per eV per atom. The coupling's change in the states at the Fermi level is only rough, above all near a band's edge, since its tetrahedra aren't corrected for the bands' curvature. The states vary steeply with energy near the Fermi level, so their average can be far from the density at that level itself."]}}